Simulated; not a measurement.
{"formula": "C6H12N2O2S", "space_group": "P-1", "property": "effective masses", "method": {"name": "r²SCAN+rVV10 without spin–orbit coupling or phonons, as the bare bands' conductivity masses, averaged over each edge's carriers at 300 K", "program": "The DFT code and BoltzTraP2 26.3.1"}, "notes": ["A carrier's mass is the harmonic mean over directions.", "The distance to the next band is the least at one k-point, among the states within 0.1 eV of the edge.", "A density-of-states mass gives the effective density of states at 300 K, and can lie under the conductivity mass where a band isn't parabolic.", "Coordinates of k are in the reciprocal axes of the conventional cell.", "The remaining notes are on the crystal's structure and ground state.", "In a crystal of molecules, the gap in r²SCAN+rVV10 was typically 35 to 45% narrower than by G₀W₀ in our tests."], "caution": "Some of these results are doubtful; see the notes after them.", "structure": {"cell": {"a": 5.097, "b": 8.601, "c": 9.226, "alpha": 74.2, "beta": 88.4, "gamma": 78.38}, "sites": [["C", "2i", 0.1291, 0.2112, 0.2032], ["C", "2i", 0.1325, 0.2741, 0.4543], ["C", "2i", 0.2223, 0.1461, 0.3674], ["C", "2i", 0.2477, 0.0954, 0.1096], ["C", "2i", 0.2496, 0.2175, 0.6132], ["C", "2i", 0.2589, 0.4679, 0.2232], ["H", "2i", 0.1462, 0.0345, 0.4193], ["H", "2i", 0.1867, 0.9772, 0.1535], ["H", "2i", 0.1757, 0.1481, -0.0075], ["H", "2i", 0.223, 0.7177, 0.9042], ["H", "2i", 0.1871, 0.1036, 0.6737], ["H", "2i", 0.1779, 0.3106, 0.6729], ["H", "2i", 0.2283, 0.6815, 0.632], ["H", "2i", 0.2421, 0.5081, 0.4289], ["H", "2i", 0.2748, 0.396, 0.0335], ["H", "2i", 0.4411, 0.1144, 0.3718], ["H", "2i", 0.4661, 0.0745, 0.1136], ["H", "2i", 0.4674, 0.1977, 0.6121], ["O", "2i", 0.152, 0.6901, 0.5336], ["O", "2i", 0.1567, 0.7653, 0.7984], ["N", "2i", 0.2106, 0.3692, 0.1413], ["N", "2i", 0.2255, 0.4236, 0.3724], ["S", "2i", 0.3642, 0.6463, 0.1409]], "relaxed_in": "r²SCAN+rVV10", "starting_structure": "a measured one from the Crystallography Open Database"}, "values": {"electron_mass_mₑ": 1.9, "electron_masses_by_direction_mₑ": {"at 16° from [11−1]": 1.4, "at 19° from c": 1.7, "at 19° from the normal to the bc plane": 3.4}, "electron_density_of_states_mass_mₑ": 1.8, "effective_density_of_conduction_states_at_300_K_per_cm3": 6.3e+19, "conduction_bottom_at": "zone-boundary point k = (0, 0.5, 0)", "distance_to_the_next_conduction_band_eV": 0.29, "hole_mass_mₑ": 10, "hole_masses_by_direction_mₑ": {"at 10° from c": 5.7, "at 24° from [110]": 14, "at 19° from the normal to the bc plane": 25}, "hole_density_of_states_mass_mₑ": 7.0, "effective_density_of_valence_states_at_300_K_per_cm3": 4.7e+20, "valence_top_at": "Γ", "distance_to_the_next_valence_band_eV": 0.11}, "ground_state": {"method": "r²SCAN+rVV10", "program": "dft", "energy_above_hull_meV_per_atom": 117, "magnetic_order": "none"}, "notes_on_the_results": {"notes": ["The remaining notes are on the crystal's structure and ground state.", "Its volume ends 7% smaller than in the measured structure from which it began. The calculation leaves out thermal and zero-point expansion."], "on_the_method": {"known_error": "We have no test on crystals of molecules or on bands as narrow as its holes', whose masses depend strongly on the functional, and whose real carriers often hop as small polarons."}}, "run_times": {"this_property": ["r²SCAN+rVV10 single point with band energies, 5 runs (46 atoms, 30 k-points): from 12 s (bands at 74 k-points) to 21 s (bands at 320 k-points) on 16 vCPUs (AMD EPYC), summing to 84 s.", "BoltzTraP2, band interpolation and Boltzmann transport (46 atoms, 6 bands, 431 irreducible k-points): 5 s on 4 vCPUs (AMD EPYC).", "Together these used 23 vCPU-minutes."]}}